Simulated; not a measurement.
{"formula": "La4Co2Ni5", "space_group": "P2/m", "property": "plasma frequency and Fermi velocity", "method": {"name": "r²SCAN", "program": "The DFT code and BoltzTraP2 26.3.1", "known_error": "In our tests on 28 metals, its plasma frequencies missed the measured ones by 13% in the median and were mostly too high, most of all in the magnets Fe and FeSn, at 1.7 and 2.6 times the measured."}, "notes": ["BoltzTraP2 interpolated the bands from 2781 irreducible k-points. The sums over the Fermi surface are at 300 K, without spin–orbit coupling. The plasma frequency is Drude's, unscreened. All electrons are taken to have one mean free path λ, which isn't calculated. Correlations that make electrons heavier are left out.", "These are the figures of the magnetic order that is given, and can change much with that order.", "The remaining notes are on the crystal's structure and ground state.", "r²SCAN puts the magnetic metals Cr, Fe and Co too low in energy beside many of their compounds, so one that has been made can seem unstable, most of all where that element is among its competing phases.", "r²SCAN can give a metal moments that are too large, or that the real one lacks, and can choose the wrong order."], "structure": {"cell": {"a": 6.545, "b": 4.135, "c": 7.789, "beta": 91.78}, "sites": [["La", "2m", 0.2366, 0, 0.6151], ["La", "2m", 0.262, 0, 0.1145], ["Co", "2n", 0.4147, 0.5, 0.3752], ["Ni", "1b", 0, 0.5, 0], ["Ni", "2n", 0.0489, 0.5, 0.3145], ["Ni", "2n", 0.3358, 0.5, 0.8546]], "relaxed_in": "r²SCAN", "starting_structure": "a calculated one from the Alexandria database"}, "values": {"plasma_frequency_eV": 1.85, "rms_fermi_velocity_1e5_m_per_s": 2.18, "resistivity_times_mean_free_path_1e-16_ohm_m2": 34.6, "lowest_plasma_frequency_eV": 1.55, "highest_plasma_frequency_eV": 1.99, "resistivity_times_mean_free_path_along_best_axis_1e-16_ohm_m2": 28.9, "resistivity_times_mean_free_path_along_worst_axis_1e-16_ohm_m2": 44.5}, "ground_state": {"method": "r²SCAN", "program": "dft", "energy_above_hull_meV_per_atom": 110, "magnetic_order": "antiferromagnetic"}, "notes_on_the_results": {"notes": ["The plasma frequency is 1.99 eV along b, 1.97 at 7° from the normal to the ab plane and 1.55 at 7° from a, with a root mean square of 1.85. On their own k-mesh, these sums have 0.53 states per eV and atom at the Fermi level.", "The resistivity times λ is 28.9 × 10⁻¹⁶ Ω m² at 8° from the normal to the ab plane, 33.8 along b and 44.5 at 8° from a, with a harmonic mean of 34.6."]}, "run_times": {"this_property": ["r²SCAN single point with band energies, 28 runs (22 atoms, 216 k-points, spin-polarised): from 88 s (bands at 140 k-points) to 12 min (bands at 253 k-points) on 16 vCPUs, summing to 2.3 h.", "BoltzTraP2, band interpolation and Boltzmann transport, 5 runs (22 atoms, 20 bands): from 4 s (57 irreducible k-points) to 41 s (2,781 irreducible k-points) on 4 vCPUs (AMD EPYC), summing to 66 s.", "Together these used 37 vCPU-hours."]}}